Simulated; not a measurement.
{"formula": "Ba12Cl5F19", "space_group": "P-62m", "property": "relaxed structure and formation energy", "method": {"name": "r²SCAN", "program": "dft", "known_error": "On oxides and halides in our tests, it missed measured formation enthalpies by 0.07 eV per atom and volumes by 1% on average. Its competing phases and elements may have used one too. Put on one zero, their energies agreed within 0.13 meV per atom in nine of ten, but about one magnetic run in fifty ended in another state."}, "notes": ["A learned potential took the relaxation's first steps, and DFT finished it. No distortion of lower symmetry was looked for, except any that an order of spins or orbitals brings, so the crystal may be unstable against one.", "The hull is built from a list of measured and predicted phases of these elements, in the same method. Most of those were relaxed by a learned potential and then loosely by DFT, which in a few left the potential's cell as it was.", "A label such as Ba1 counts that element's sites, in the structure's order.", "The formation energy is relative to bcc Ba, Cl₂ molecules and F₂ molecules.", "Our list of phases has no other structure of this formula, so none was compared.", "The gap of a halide in r²SCAN is typically 25 to 35% too narrow, by our tests."], "values": {"formation_energy_eV_per_atom": -3.951, "energy_above_hull_meV_per_atom": 5, "cohesive_energy_eV_per_atom": 5.27, "band_gap_eV": 6.56, "gap_is_direct": true, "least_direct_gap_eV": 6.56, "density_g_per_cm3": 4.96, "volume_Å3_per_atom": 20.34, "magnetic_order": "none", "dimensions_of_bonding": 3, "is_polar": false, "nearest_neighbours_Å": {"Ba–F": 2.51, "Ba–Cl": 3.32}, "neighbours": {"Ba1": "5 F (1 at 2.51, 2 at 2.57 and 2 at 2.68 Å) and 4 Cl at 3.35 Å", "Ba2": "7 F (1 at 2.65, 2 at 2.71 and 4 at 2.72 Å) and 2 Cl at 3.36 Å", "Ba3": "7 F (5 at 2.57 to 2.67 and 2 at 3.01 Å) and 2 Cl at 3.32 Å", "Cl1": "6 Ba at 3.32 Å", "Cl2": "6 Ba (4 at 3.35 and 2 at 3.36 Å)", "F1": "3 Ba at 2.51 Å", "F2": "5 Ba (1 at 2.65 and 4 at 3.01 Å)", "F3": "4 Ba at 2.57 Å", "F4": "4 Ba (2 at 2.62, 1 at 2.68 and 1 at 2.71 Å)", "F5": "4 Ba (1 at 2.62, 1 at 2.67 and 2 at 2.72 Å)"}, "lowest_mixture_of_other_formulas": [{"formula": "BaF2", "space_group": "Fm-3m", "share_of_atoms": 0.583, "formation_energy_eV_per_atom": -4.183, "structure_is_from": "the Materials Project"}, {"formula": "BaClF", "space_group": "P4/nmm", "share_of_atoms": 0.417, "formation_energy_eV_per_atom": -3.637, "structure_is_from": "the Materials Project"}], "energy_above_that_mixture_meV_per_atom": 5}, "structure": {"cell": {"a": 14.08, "c": 4.266}, "sites": [["Ba", "3f", 0.178, 0, 0], ["Ba", "3f", 0.6267, 0, 0], ["Ba", "6k", 0.1662, 0.4755, 0.5], ["Cl", "2c", "1/3", "2/3", 0], ["Cl", "3g", 0.8113, 0, 0.5], ["F", "1a", 0, 0, 0], ["F", "3f", 0.4386, 0, 0], ["F", "3g", 0.2797, 0, 0.5], ["F", "6j", 0.1823, 0.3759, 0], ["F", "6k", 0.1256, 0.6382, 0.5]], "relaxed_in": "r²SCAN", "before_relaxation": {"source": "a calculated one from the Materials Project", "space_group": "P-62m", "cell": {"a": 14.148, "c": 4.28}, "sites": [["Ba", "3f", 0.178, 0, 0], ["Ba", "3f", 0.6268, 0, 0], ["Ba", "6k", 0.1664, 0.4755, 0.5], ["Cl", "2c", "1/3", "2/3", 0], ["Cl", "3g", 0.8114, 0, 0.5], ["F", "1a", 0, 0, 0], ["F", "3f", 0.4381, 0, 0], ["F", "3g", 0.2798, 0, 0.5], ["F", "6j", 0.1828, 0.3756, 0], ["F", "6k", 0.1255, 0.6377, 0.5]]}}, "notes_on_the_results": {"notes": ["Through its 4 Cl and 5 F, Ba1 shares faces with 6 Ba, edges with 4 Ba, and corners with 8 Ba. Through its 2 Cl and 7 F, Ba2 shares faces with 4 Ba, edges with 8 Ba, and corners with 4 Ba. Through its 2 Cl and 7 F, Ba3 shares faces with 5 Ba, edges with 6 Ba, and corners with 6 Ba.", "The relaxed crystal is itself among the listed phases, one from the Materials Project, and the Materials Project or the COD lists a sample in its space group.", "No moments survive from a start with parallel spins.", "The band gap is direct, at Γ."]}, "run_times": {"relaxation_and_ground_state": ["The learned potential PET-MAD, first guess at the structure, which DFT may not use (36 atoms): 10 s on 4 vCPUs (AMD EPYC).", "r²SCAN single point, 2 runs (36 atoms): 23 s (24 k-points, spin-polarised) and 26 s (81 k-points) on 16 vCPUs (AMD EPYC).", "r²SCAN relaxation (36 atoms, 24 k-points, 5 steps): 20 s on 16 vCPUs (AMD EPYC).", "r²SCAN single point with band energies (36 atoms, 24 k-points, bands at 30 k-points): 33 s on 16 vCPUs (AMD EPYC).", "r²SCAN single point with band energies (36 atoms, 24 k-points, bands at 3 k-points): 45 s on 4 vCPUs (AMD EPYC).", "Together these used 31 vCPU-minutes."]}}